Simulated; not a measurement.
{"series": "dissociative adsorption, as the site changes (reaction: CBr₄(g) → CBr₃* + Br*; crystal: InP; face: (110); cover of the other sites: none)", "what_changes": "the site", "about": "These values are gathered from the members' own records, and the series may have further members that aren't given here. A pair of members is compared in the methods that have both. The methods disagree on it if two put it in opposite orders, each by more than any stated margin, and it's otherwise too close to tell if one is within that margin. Signs are counted likewise. A percentage is null where the mean size is within the margin. Agreement between methods doesn't show that they're right.", "quantities": [{"quantity": "the adsorption energy, in eV", "methods_and_checks": ["Plane-wave PAW DFT on slabs in the DFT code, with no zero-point terms. A learned potential proposed the structures, r²SCAN+rVV10 converged them, and any other method is a single point on those. This sort of step missed our check against measurements. Against 3 measured activation energies of hydrides' and HCl's sticking on Si(001) and Ge(001), with zero-point terms added and the lowest of our mechanisms for each, r²SCAN+rVV10 was off by 0.33 eV on average (98% of their mean size), and too low in each. On the same structures the error was 0.26 eV (77%) in HSE06-D3(BJ), 0.21 eV (62%) in rev-vdW-DF2, 0.19 eV (57%) in RPBE. An apparent activation energy of sticking is only a rough measure of the saddle's energy from the gas. RPBE has no dispersion term, so can put a state that dispersion binds, as it does a large adsorbed molecule, far too high. The methods' agreement is therefore also counted without it."], "members": [{"member": "at two bonded surface atoms (bare In and bare P)", "r²SCAN+rVV10": -0.74, "HSE06-D3(BJ)": -0.86, "rev-vdW-DF2": -0.66, "RPBE": 0.1, "ωB97M-V": -0.51}, {"member": "at two top atoms that face each other across a trough (bare In and bare P)", "note": "Its own record lists a doubt.", "r²SCAN+rVV10": -0.74, "HSE06-D3(BJ)": -0.86, "rev-vdW-DF2": -0.66, "RPBE": 0.1}], "agreement": {"margin": 0.03, "all methods but RPBE": {"on_each_member's_sign": {"agree": 2, "disagree": 0}, "on_each_pair's_order": {"agree": 0, "disagree": 0, "too_close_to_tell": 1}}, "all methods": {"on_each_member's_sign": {"agree": 0, "disagree": 2}, "on_each_pair's_order": {"agree": 0, "disagree": 0, "too_close_to_tell": 1}}, "HSE06-D3(BJ) against r²SCAN+rVV10": {"on_each_member's_sign": {"agree": 2, "disagree": 0}, "on_each_pair's_order": {"agree": 0, "disagree": 0, "too_close_to_tell": 1}, "mean_difference": -0.12, "mean_absolute_difference_as_percent_of_the_mean_size": 16.2, "mean_absolute_difference_in_changes_between_members_as_percent_of_their_mean_size": null}, "rev-vdW-DF2 against r²SCAN+rVV10": {"on_each_member's_sign": {"agree": 2, "disagree": 0}, "on_each_pair's_order": {"agree": 0, "disagree": 0, "too_close_to_tell": 1}, "mean_difference": 0.08, "mean_absolute_difference_as_percent_of_the_mean_size": 10.8, "mean_absolute_difference_in_changes_between_members_as_percent_of_their_mean_size": null}, "RPBE against r²SCAN+rVV10": {"on_each_member's_sign": {"agree": 0, "disagree": 2}, "on_each_pair's_order": {"agree": 0, "disagree": 0, "too_close_to_tell": 1}, "mean_difference": 0.84, "mean_absolute_difference_as_percent_of_the_mean_size": 113.5, "mean_absolute_difference_in_changes_between_members_as_percent_of_their_mean_size": null}}}, {"quantity": "the reaction energy, in eV", "methods_and_checks": ["Plane-wave PAW DFT on slabs in the DFT code, with no zero-point terms. A learned potential proposed the structures, r²SCAN+rVV10 converged them, and any other method is a single point on those. This sort of step missed our check against measurements. Against 3 measured activation energies of hydrides' and HCl's sticking on Si(001) and Ge(001), with zero-point terms added and the lowest of our mechanisms for each, r²SCAN+rVV10 was off by 0.33 eV on average (98% of their mean size), and too low in each. On the same structures the error was 0.26 eV (77%) in HSE06-D3(BJ), 0.21 eV (62%) in rev-vdW-DF2, 0.19 eV (57%) in RPBE. An apparent activation energy of sticking is only a rough measure of the saddle's energy from the gas. RPBE has no dispersion term, so can put a state that dispersion binds, as it does a large adsorbed molecule, far too high. The methods' agreement is therefore also counted without it."], "members": [{"member": "at two bonded surface atoms (bare In and bare P)", "r²SCAN+rVV10": -2.67, "HSE06-D3(BJ)": -2.94, "rev-vdW-DF2": -2.42, "RPBE": -1.17, "ωB97M-V": -2.77}, {"member": "at two top atoms that face each other across a trough (bare In and bare P)", "note": "Its own record lists a doubt.", "r²SCAN+rVV10": -2.11, "HSE06-D3(BJ)": -2.36, "rev-vdW-DF2": -1.85, "RPBE": -0.68}], "agreement": {"margin": 0.03, "all methods but RPBE": {"on_each_member's_sign": {"agree": 2, "disagree": 0}, "on_each_pair's_order": {"agree": 1, "disagree": 0}}, "all methods": {"on_each_member's_sign": {"agree": 2, "disagree": 0}, "on_each_pair's_order": {"agree": 1, "disagree": 0}}, "HSE06-D3(BJ) against r²SCAN+rVV10": {"on_each_member's_sign": {"agree": 2, "disagree": 0}, "on_each_pair's_order": {"agree": 1, "disagree": 0}, "mean_difference": -0.26, "mean_absolute_difference_as_percent_of_the_mean_size": 10.9, "mean_absolute_difference_in_changes_between_members_as_percent_of_their_mean_size": 3.6}, "rev-vdW-DF2 against r²SCAN+rVV10": {"on_each_member's_sign": {"agree": 2, "disagree": 0}, "on_each_pair's_order": {"agree": 1, "disagree": 0}, "mean_difference": 0.255, "mean_absolute_difference_as_percent_of_the_mean_size": 10.7, "mean_absolute_difference_in_changes_between_members_as_percent_of_their_mean_size": 1.8}, "RPBE against r²SCAN+rVV10": {"on_each_member's_sign": {"agree": 2, "disagree": 0}, "on_each_pair's_order": {"agree": 1, "disagree": 0}, "mean_difference": 1.46, "mean_absolute_difference_as_percent_of_the_mean_size": 61.3, "mean_absolute_difference_in_changes_between_members_as_percent_of_their_mean_size": 12.5}}}]}